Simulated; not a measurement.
{"material": "amorphous Ta₅₅Nb₄₅ oxide", "nominal_atomic_percent": {"Nb": 12.86, "O": 71.43, "Ta": 15.71}, "how_its_cells_were_made": "The learned potential PET-MAD-S 1.6 cooled 6 melts of about 98 atoms (starting temperature 3900 to 4400 K) at 86 to 97 K/ps, with its pressure corrected to DFT's, to 45% of their starting temperature, and then to 300 K in a few ps. VASP, in r²SCAN+rVV10 without spin, then relaxed each glass's atoms and volume at 0 K. Springs kept the hot anions from pairing. So fast a quench leaves more disorder than a real glass has, and the composition may really crystallise or unmix.", "cell": "Number 5 of 6. One cell's values scatter about the glass's.", "atoms_in_the_cell": {"Nb": 13, "O": 70, "Ta": 15}, "structure": {"method": "A learned potential's quench, last relaxed in r²SCAN+rVV10 by our DFT code.", "cubic_cell_side_angstrom": 11.269, "positions_angstrom": {"Nb": [[11.01, 4.66, 9.93], [6.73, 6.17, 0.36], [9.52, 1.61, 8.88], [0.48, 0.15, 2.79], [1.31, 3.27, 6.86], [6.51, 9.45, 2.21], [6.11, 2.55, 10.78], [1.7, 7.83, 9.4], [10.3, 3.18, 3.9], [3.89, 0.56, 1.74], [6.14, 1.25, 7.73], [8.95, 0.7, 0.72], [9.18, 8.2, 4.49]], "O": [[11.25, 3.85, 5.26], [4.11, 10.63, 0.23], [3.44, 7.05, 8.57], [7.8, 7.12, 10.49], [5.82, 5.27, 4.08], [6.19, 3.02, 8.74], [2.71, 0.79, 9.79], [1.07, 1.5, 5.92], [9.79, 6.18, 9.14], [10.6, 4.76, 2.79], [10.9, 2.05, 7.69], [0.35, 1.98, 3.02], [2.67, 7.72, 11.01], [10.21, 7.61, 3.02], [2.25, 5.01, 6.72], [9.56, 11.24, 7.7], [4.99, 6.56, 6.85], [5.14, 5.72, 1.57], [4.11, 1.87, 3.25], [0.61, 3.08, 10.41], [5.49, 1.64, 0.96], [2.98, 6.66, 2.18], [11.15, 10.72, 4.39], [0.11, 8.69, 9.78], [5.09, 6.42, 10.44], [3.32, 6.42, 4.76], [4.1, 0.03, 7.63], [5.37, 8.14, 3.47], [2.27, 10.96, 2.44], [7.89, 6.94, 4.88], [7.95, 9.18, 3.38], [6.77, 5.66, 8.67], [5.55, 0.71, 9.55], [4.33, 3.06, 10.32], [2.67, 4.58, 0.09], [2.98, 8.6, 6.21], [10.46, 7.06, 5.52], [7.61, 10.7, 1.18], [0.03, 4.65, 7.82], [9.74, 1.61, 5.02], [1.08, 7.19, 7.54], [10.2, 0.8, 10.39], [9.06, 1.99, 1.9], [1.0, 6.02, 9.95], [8.6, 9.57, 9.56], [10.11, 4.98, 0.25], [9.08, 9.59, 5.81], [9.7, 8.09, 7.84], [3.08, 11.2, 5.2], [5.55, 1.62, 5.97], [9.23, 3.61, 9.17], [8.01, 6.05, 1.88], [8.81, 5.24, 6.74], [8.46, 3.91, 4.12], [2.96, 2.98, 5.67], [2.55, 9.59, 8.78], [6.83, 4.27, 11.24], [5.2, 10.7, 2.7], [2.7, 1.8, 0.89], [7.88, 1.61, 10.49], [5.09, 9.01, 9.28], [0.75, 10.37, 6.87], [10.12, 7.58, 0.45], [6.96, 8.21, 7.68], [7.98, 2.01, 7.61], [6.64, 4.05, 6.41], [6.26, 8.1, 1.01], [10.52, 10.95, 1.5], [2.21, 2.92, 8.39], [6.94, 10.88, 7.45]], "Ta": [[2.6, 10.26, 6.83], [9.85, 6.17, 1.77], [8.32, 9.54, 7.63], [7.41, 5.07, 5.06], [3.03, 6.65, 6.63], [3.5, 6.13, 0.45], [9.56, 7.96, 9.96], [2.52, 2.55, 10.41], [7.67, 4.19, 8.04], [4.1, 10.63, 9.6], [10.52, 6.38, 7.23], [3.91, 1.59, 5.04], [10.77, 0.48, 6.14], [5.51, 7.22, 8.56], [4.54, 6.54, 3.36]]}}, "density": {"method": "The volume that VASP's r²SCAN+rVV10 gave after the learned potential's quench.", "known_error": "It was 4% from the measured density (root mean square) in 45 oxide glasses and dense films.", "g_per_cm3": 5.85}, "thermal_conductivity": {"method": "Calculated by the harmonic theory of Allen and Feldman, in r²SCAN+rVV10 without spin, by our plane-wave PAW DFT code. That relaxed the cell's atoms again at its volume, to 0.003 eV/Å, and found its force constants by perturbation theory, at 500 eV and Γ. They were interpolated to 4×4×4 wavevectors, with the long-ranged forces of the Born charges. A mode's diffusivity sums its couplings to the others by the heat flux, and we gave that sum's delta function a Gaussian's standard deviation of 1.1 meV, which is four spacings of the lower half of the modes. The modes have Bose–Einstein statistics, and the structure is frozen at every temperature. Anharmonicity, the long free paths of sound waves, any electrons' heat and a film's interfaces are left out.", "known_error": "It usually reads low, and it failed its check on films. For about 55 bulk oxide glasses at room temperature, it gave a median 0.8 of the measured value, and 0.65 to 1.1 for eight in ten. About a quarter of those were measured as diffusivities, which we multiplied by our own heat capacities. For 19 oxide and nitride films the median was 0.8 too, but that range was 0.5 to 1.6, and it predicted the changes between one laboratory's films no better than assuming none. In–Zn and In–Ga–Zn oxides read 0.45 to 0.75, and no oxide of Hf or Zr could be checked. Other temperatures are nearly unchecked, and the cold values can be much lower still, as Si₃N₄'s was at 100 K.", "cautions": ["Some of these results are doubtful; see the notes after them."], "at_300_k_w_per_m_k": 0.67, "along_x_y_and_z_at_300_k_w_per_m_k": [0.641, 0.714, 0.655], "by_temperature_w_per_m_k": {"100 K": 0.349, "150 K": 0.47, "200 K": 0.558, "250 K": 0.622, "300 K": 0.67, "400 K": 0.733, "500 K": 0.771, "600 K": 0.794}, "notes_on_the_results": {"cautions": ["In this cell, some interpolated modes away from Γ are imaginary, and are left out."]}}, "dielectric_response": {"method": "Perturbation theory in r²SCAN+rVV10 by our DFT code, on a shifted 2×2×2 mesh, with the ions' part from the harmonic modes at Γ. One soft mode can dominate that part in a cell.", "known_error": "These weren't themselves checked against measurements. In 356 oxide cells both constants were a median 2% above those of a method in VASP, whose static constant erred by about 25% against measured oxides. That one was 1.6 to 1.8 times too high for five of nine films with much La or Zr, and only 0.4 to 0.6 of the four highest measured constants, those of Nb₂O₅, SrTa₂O₆, LaLuO₃ and a bismuth borate.", "electronic_dielectric_constant": 4.38, "static_dielectric_constant": 25.0, "mean_born_charges_e": {"Nb": 6.54, "O": -2.55, "Ta": 6.22}}, "run_times": ["r²SCAN+rVV10 relaxation, perturbation theory with a field and Allen–Feldman sums in our DFT code (98 atoms): 620 s on 16 vCPUs (AMD EPYC)."]}